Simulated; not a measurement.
{"formula": "CoSn6Sb", "space_group": "C2/m", "property": "relaxed structure and formation energy", "method": {"name": "r²SCAN", "program": "dft", "known_error": "On alloys and other crystals with few anions or none in our tests, it missed measured formation enthalpies by 0.05 eV per atom and volumes by 1.5% on average. Its competing phases and elements may have used any of our builds. Put on one zero, their energies agreed within 0.13 meV per atom in nine of ten, but about one magnetic run in fifty ended in another state."}, "notes": ["A learned potential took the relaxation's first steps, and DFT finished it. No distortion of lower symmetry was looked for, except any that an order of spins or orbitals brings, so the crystal may be unstable against one.", "The values with spin–orbit coupling rest on a further run, with no atom moved. All the others leave it out.", "The hull is built from a list of measured and predicted phases of these elements, in the same method. Most of those were relaxed by a learned potential and then loosely by DFT, which in a few left the potential's cell as it was.", "In our tests the cohesive energies of 22 transition metals missed by 0.4 eV per atom on average, and a compound carries its elements' errors in proportion.", "The states at the Fermi level are averaged over about 0.1 eV.", "A label such as Sn1 counts that element's sites, in the structure's order.", "Our list of phases has no other structure of this formula, so none was compared.", "r²SCAN puts the magnetic metals Cr, Fe and Co too low in energy beside many of their compounds, so one that has been made can seem unstable, most of all where that element is among its competing phases. In our tests, the formation energies of CoSb, Co₂P, Zr₂Co, HfCo₂, FeGe, FeSi and Cr₃Si lay about 0.1 to 0.2 eV per atom above measured ones, but those of Pt's alloys with Cr or Fe (CrPt₃, FePt, FePt₃ and Fe₃Pt) lay about as far below. r²SCAN puts grey tin, the reference for Sn, about 0.1 eV per atom too far below white tin, the metal (against the real difference in Mehl et al., arXiv:2010.07168). So a metal's formation energy can be about 0.1 eV too high for each Sn atom, as our fit to measured intermetallics also finds, with a wide scatter. That changes its energy above the hull only where elemental Sn is a competing phase."], "structure": {"cell": {"a": 13.833, "b": 9.423, "c": 9.63, "beta": 134.6}, "sites": [["Co", "4e", 0.25, 0.25, 0], ["Sn", "4i", 0.1085, 0, 0.2378], ["Sn", "4i", 0.2028, 0, 0.043], ["Sn", "8j", 0.0346, 0.3418, 0.8848], ["Sn", "8j", 0.1447, 0.1588, 0.6762], ["Sb", "4f", 0.25, 0.25, 0.5]], "relaxed_in": "r²SCAN", "before_relaxation": {"source": "a calculated one from the Alexandria database", "space_group": "C2/m", "cell": {"a": 13.925, "b": 9.426, "c": 9.714, "beta": 134.2}, "sites": [["Co", "4e", 0.25, 0.25, 0], ["Sn", "4i", 0.1053, 0, 0.2363], ["Sn", "4i", 0.2061, 0, 0.0471], ["Sn", "8j", 0.0331, 0.3392, 0.883], ["Sn", "8j", 0.1444, 0.1601, 0.6763], ["Sb", "4f", 0.25, 0.25, 0.5]]}}, "values": {"formation_energy_eV_per_atom": 0.134, "energy_above_hull_meV_per_atom": 158, "cohesive_energy_eV_per_atom": 3.22, "band_gap_eV": 0.0, "states_at_fermi_level_per_eV_per_atom": 0.36, "unenhanced_sommerfeld_coefficient_mJ_per_K2_per_mol_of_atoms": 0.84, "density_g_per_cm3": 6.64, "volume_Å3_per_atom": 27.93, "magnetic_order": "none", "formation_energy_with_spin_orbit_eV_per_atom": 0.135, "band_gap_with_spin_orbit_eV": 0.0, "states_at_fermi_level_with_spin_orbit_per_eV_per_atom": 0.35, "dimensions_of_bonding": 3, "is_polar": false, "nearest_neighbours_Å": {"Co–Sn": 2.49, "Sn–Sn": 2.91, "Sn–Sb": 2.97}, "neighbours": {"Co": "6 Sn (4 at 2.49 and 2 at 2.55 Å) [octahedron, angles 84 to 96°]", "Sn1": "5 Sn at 2.94 to 3.52 Å and 2 Sb at 2.97 Å", "Sn2": "2 Co at 2.55 Å (134° apart) and 2 Sn at 2.94 and 3.08 Å", "Sn3": "1 Co at 2.49 Å, 7 Sn (2 at 2.97 to 2.98 and 5 at 3.35 to 3.69 Å) and 1 Sb at 3.08 Å", "Sn4": "1 Co at 2.49 Å, 2 Sn at 2.91 and 2.99 Å and 1 Sb at 3.04 Å", "Sb": "6 Sn (2 at 2.97, 2 at 3.04 and 2 at 3.08 Å) [octahedron, angles 71 to 109°]"}, "lowest_mixture_of_other_formulas": [{"formula": "Sn", "share_of_atoms": 0.75}, {"formula": "CoSb3", "space_group": "Im-3", "share_of_atoms": 0.167, "formation_energy_eV_per_atom": -0.142, "structure_is_from": "the Materials Project"}, {"formula": "Co", "share_of_atoms": 0.083}], "energy_above_that_mixture_meV_per_atom": 158}, "notes_on_the_results": {"notes": ["The formation energy is relative to ferromagnetic fcc Co (lower in r²SCAN than its usual form), grey Sn and rhombohedral Sb.", "No lower state came from starting with parallel or opposed spins."]}, "run_times": {"relaxation_and_ground_state": ["The learned potential PET-OMat, first guess at the structure, which DFT may not use (16 atoms): 10 s on 4 vCPUs (AMD EPYC).", "r²SCAN single point, 2 runs (16 atoms): 22 s (72 k-points, light settings) and 43 s (24 k-points, spin-polarised) on 4 vCPUs (Intel Xeon).", "r²SCAN single point, 10 runs: from 10 s (16 atoms, 96 k-points, light settings) to 45 s (32 atoms, 50 k-points, spin-polarised, light settings) on 16 vCPUs (Intel Xeon), summing to 4.6 min.", "r²SCAN relaxation (16 atoms, 105 k-points, 6 steps): 46 s on 16 vCPUs (Intel Xeon).", "r²SCAN single point with band energies (16 atoms, 105 k-points, bands at 171 k-points): 47 s on 16 vCPUs (Intel Xeon).", "r²SCAN single point with density of states (16 atoms, 45 k-points, 360-point k-mesh for the density of states): 30 s on 16 vCPUs (Intel Xeon).", "r²SCAN+SOC single point with density of states (16 atoms, 45 k-points, 360-point k-mesh for the density of states): 2.2 min on 16 vCPUs (Intel Xeon).", "Together these used 2.4 vCPU-hours."]}}